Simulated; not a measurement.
{"formula": "Ti5Co6Cu", "space_group": "Immm", "property": "magnetic moments under pressure", "method": {"name": "r²SCAN, from cells of slightly less and more volume with the shape and atoms relaxed, at 0 K", "program": "dft", "known_error": "In our tests of r²SCAN on three strongly magnetic metals, the net moment's fall with pressure was within 12% of the measured one in two of them, but three times too small in YFe₂, and in 29 crystals whose d ln m/d ln V was 1 or more, another meta-GGA found no magnetic order in half, and typically differed by a factor of two in the rest."}, "notes": ["The remaining notes are on the crystal's structure and ground state.", "r²SCAN puts the magnetic metals Cr, Fe and Co too low in energy beside many of their compounds, so one that has been made can seem unstable, most of all where that element is among its competing phases.", "r²SCAN can give a metal moments that are too large, or that the real one lacks, and can choose the wrong order."], "structure": {"cell": {"a": 4.149, "b": 5.932, "c": 12.455}, "sites": [["Ti", "2a", 0, 0, 0], ["Ti", "4i", 0, 0, 0.3451], ["Ti", "4j", 0.5, 0, 0.1695], ["Co", "4h", 0, 0.2654, 0.5], ["Co", "8l", 0, 0.2432, 0.1705], ["Cu", "2d", 0.5, 0, 0.5]], "relaxed_in": "r²SCAN", "starting_structure": "a calculated one from the Alexandria database"}, "values": {"log_moment_slope_with_log_volume": 2.46, "hydrostatic_bulk_modulus_GPa": 165}, "ground_state": {"method": "r²SCAN", "program": "dft", "energy_above_hull_meV_per_atom": 25, "magnetic_order": "ferromagnetic"}, "notes_on_the_results": {"notes": ["With 2% less and more volume (steps of 0.02 in ln V), and the shape and atoms relaxed, in the same magnetic order, the pressure changes by +3.46 and −3.14 GPa, which is a bulk modulus of 165 GPa. Each 1% of volume changes a by 0.33%, b by 0.34% and c by 0.33%.", "The integral of the spin density's size, which is 0.90 μB per atom, changes by −4.86% when squeezed and by +4.96% when stretched, so d ln m/d ln V is 2.46. The net moment changes by +0.007 and −0.006 μB per formula unit."]}, "run_times": {"this_property": ["r²SCAN relaxation in a fixed cell, 6 runs (12 atoms, 560 k-points, spin-polarised): from 23 s (2 steps) to 2.2 min (3 steps) on 16 vCPUs, summing to 6.6 min."]}}